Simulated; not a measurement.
{"formula": "Ba2BiSbO6", "space_group": "C2/m", "property": "point defect", "of": {"defect": "interstitial H"}, "method": {"name": "HSE06 supercell at one k-point, with the atoms held where r²SCAN left them after a search in PBEsol, and corrected for its size", "program": "VASP 6.6.1, with our DFT code for the band gap and the permittivities, and pydefect 0.10.1 for the correction", "known_error": "Hydrogen's levels were 0.09 eV from measured ones on average in eight semiconductors."}, "notes": ["Charges from +1 to −1 were calculated, in a supercell of 60 atoms whose images lie 10.5 Å apart. There, at one mean-value k-point, away from Γ, VASP relaxed twelve defect structures with PBEsol, and then, with r²SCAN, the best at each charge that the defect held. A relaxation stops, often at its first step in the second functional, once it is predicted to gain under 4 meV more in the first or 8 meV in the second, and that gain is counted. One that runs out of steps may have up to 50 meV left. The size correction (after Kumagai and Oba) uses a static permittivity of 28 to 32 by axis.", "Only its likeliest places were calculated, so a lower one may have been missed. Only the nearest neighbours are listed, so longer bonds may be left out.", "In such a compound of Bi, HSE06's gap may be too wide as well as too narrow, and the levels' depths err with it.", "The remaining notes are on the crystal's structure and ground state.", "With spin–orbit coupling a gap in r²SCAN is usually too narrow, so it needn't be nearer the real one than the gap without."], "caution": "Some of these results are doubtful; see the notes after them.", "values": {"host_band_gap_eV": 2.81, "stable_charges": [1, -1], "transition_levels": [{"charges": "+1/-1", "above_valence_band_eV": 2.43, "below_conduction_band_eV": 0.38}]}, "structure": {"cell": {"a": 10.465, "b": 6.041, "c": 6.094, "beta": 125.32}, "sites": [["Ba", "4i", 0.2489, 0, 0.7459], ["Bi", "2a", 0, 0, 0], ["Sb", "2d", 0, 0.5, 0.5], ["O", "4i", 0.2692, 0, 0.2141], ["O", "8j", 0.0294, 0.2666, 0.2999]], "relaxed_in": "r²SCAN", "starting_structure": "a measured one from the Crystallography Open Database"}, "ground_state": {"method": "r²SCAN", "program": "our DFT code", "energy_above_hull_meV_per_atom": 0, "magnetic_order": "none"}, "notes_on_the_results": {"notes": ["VASP then ran HSE06 on three of the defect's structures and on the perfect cell, with the atoms held. Those are the states that were stable in r²SCAN or might become so, and the hybrid hasn't tested any other charge. The valence-band top is the perfect cell's highest level, moved by r²SCAN's step from its k-point to the true top, and the gap of 2.8 eV is HSE06's by our DFT code. These values leave out spin–orbit coupling, which narrows the ground state's gap by 0.26 eV.", "As the Fermi level rises through the gap, the defect's charge goes from +1 to −1. (+1/−1) lies 2.43 eV above the valence-band top and 0.38 eV below the conduction-band bottom. It takes more than one electron at once (negative U), and there the charge 0 lies 0.37 eV higher by a hydrogen-like estimate.", "Counting from the valence-band top, the study from r²SCAN's energies, in the same gap, has (+1/−1) at 2.38 eV.", "At a charge of +1, it has 1 O at 0.99 Å. At a charge of −1, it has 1 Bi at 1.93 Å, 1 O at 2.33 Å and 2 Ba at 2.44 to 2.47 Å, and 2 O atoms have moved 0.7 to 0.9 Å away from it.", "At a charge of 0 at least one starting structure didn't settle, or rearranged the whole cell, and is left out.", "The remaining notes are on the crystal's structure and ground state.", "Without spin–orbit coupling, a wide gap in r²SCAN of an oxide of Bi is typically within about 10% of the measured edge of absorption."]}, "run_times": {"this_property": ["Our DFT code, r²SCAN single point (10 atoms, 4×4×4 k-mesh): 8 s on 4 vCPUs (AMD EPYC).", "Our DFT code, HSE06 single point with band energies (10 atoms, 4×4×4 k-mesh, bands at 3 k-points): 40 s on 16 vCPUs (AMD EPYC).", "Our DFT code, r²SCAN single point with band energies (10 atoms, 5×5×5 k-mesh, bands at 4 k-points): 10 s on 4 vCPUs (AMD EPYC).", "Our DFT code, r²SCAN DFPT Γ-point phonons, permittivity and Born charges with their ground state (10 atoms, 4×4×4 k-mesh, further k-points of its own for the field's response): 22 s on 16 vCPUs (AMD EPYC).", "pydefect, finite-size charge corrections, 16 runs: 2 to 4 s each on 4 vCPUs, summing to 43 s.", "Its runs, timed or not, include those on the perfect crystal, and the semilocal search for the defect's structures."]}}